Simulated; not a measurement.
{"material": "amorphous SiO₂/largely crystalline HfO₂ with an oxide layer of 75% La and 25% Ga", "family": "dipole layers between amorphous silica and largely crystalline hafnia", "design": {"dopant": "La", "codopant": "Ga", "share": 25}, "added_cations_1e14_per_cm2": {"Ga": 1.81, "La": 5.44}, "method": "Learned potentials made this structure. NEP89 quenched the two films, and PET-MAD relaxed them, and then, with every mass set to 25 u, melted the middle of the stack at 5000 K, held it at 3200 K for 4.5 ps, cooled it to 1400 K in 9 ps and then to 100 K, and relaxed it. r²SCAN at 500 eV (PAW, Γ point, dipole correction) then relaxed it for up to 12 steps, towards 0.12 eV/Å. Atoms tagged 0 stayed where the potentials put them, and those tagged 2 moved as one body. The undoped stacks' and crystalline oxides' values were calculated beforehand in the DFT code, with the same PAW files. A threshold shift is the vacuum step of a blank, which is the same stack with a layer of HfO₂, less this stack's.", "check_against_measurements": "This method missed its check: for six elements, differences between mean shifts were 0.32 V off, where 0.25 was allowed and predicting no change gives 0.44. That supports a large change's direction, and not its size. The other quantities are unchecked. No measured shift was compared for Ga.", "limits": "There is no silicon channel, gate metal or fixed charge, and the layer was put at the interface by hand. The potentials have no explicit long-range electrostatics. PET-MAD's energies favour large dipoles more than r²SCAN's do, so it probably exaggerates differences between layers. The slab's free faces can set its gap. The melt's height is fixed by an assumed volume for each oxide, which the added thickness mostly repeats.", "note": "This is one small glass. Its step scatters from glass to glass by 0.6 to 1.2 V, depending on the layer, so only the mean of many is a prediction. A state's shares are as the DFT code divides it among the atoms, and another division would give other shares.", "zero_of_the_shifts": "The blank only adds HfO₂ to HfO₂, which should shift nothing, yet its vacuum step lies 0.26 ± 0.05 V from that of the stack with no layer, for an unknown cause. So the zero of these shifts is unsure by about that much, and those from the blank were mostly more negative than the measured ones.", "threshold_shift_of_all_cells_V": {"mean": -0.557, "standard_error": 0.062, "cells": 128, "mean_from_the_stack_with_no_layer": -0.292}, "r2SCAN": {"vacuum_step_hafnia_less_silica_eV": -0.94, "slab_gap_eV": 4.312, "highest_filled_state_shares": {"Si": 0.0, "O": 0.94, "Hf": 0.05, "La": 0.01, "Ga": 0.0}, "lowest_empty_state_shares": {"Si": 0.0, "O": 0.26, "Hf": 0.31, "La": 0.43, "Ga": 0.0}, "threshold_shift_V": -0.901, "largest_force_left_eV_per_angstrom": 0.074, "dopants": {"Ga": {"effective_coordination_number": 3.94, "oxygen_bond_angstrom": 1.847, "share_of_its_oxygens_on_Si": 0.38, "share_of_its_oxygens_on_Hf": 0.5}, "La": {"effective_coordination_number": 5.09, "oxygen_bond_angstrom": 2.428, "share_of_its_oxygens_on_Si": 0.38, "share_of_its_oxygens_on_Hf": 0.65}}, "Si_O_Si_bridges": 42, "oxygens_on_one_Si": 12, "O_O_bonds": 0}, "structure_from_the_learned_potentials": {"cell_angstrom": [10.5, 10.5, 30.0], "elements": "Si O O O O Si Si O O O Si O Si O O Si Si O Si Si O O O O O O O Si O O Si O O O O O O O Si O Si Si O O Si O Si O O O O Si O O O O Si O O O Si O O Si O O Si O O Si Si Si O O O O Hf O O Hf Hf O O O O O Hf O O O O O Hf O O O Hf O O O O O O Hf O O Hf Hf Hf O O O O O Hf O O Hf Hf Hf O O Hf O O Hf O O O O Hf Hf O O Hf O Hf O Hf Hf O Hf Hf O La O O La La Ga O Ga La O O O O La O O La O O O", "tags": "11111010010010001101010101001101001111001001101010010010000111100101101111211121121112111212112221221111212212122111111222222121212211222212222211111111111111111111", "positions_angstrom": [[8.148, 2.613, 12.993], [8.507, 8.063, 10.586], [2.652, 8.484, 11.109], [8.798, 6.941, 17.82], [7.842, 4.104, 13.496], [1.683, 9.349, 6.167], [9.221, 6.777, 9.881], [3.358, 4.165, 8.763], [4.925, 0.256, 5.925], [9.683, 5.761, 11.069], [9.61, 0.079, 6.352], [5.833, 0.377, 8.392], [3.466, 1.313, 11.723], [0.012, 7.313, 9.044], [5.95, 8.423, 5.595], [5.747, 9.278, 8.662], [8.19, 1.627, 10.168], [3.346, 2.518, 12.815], [7.364, 8.308, 6.44], [6.407, 0.575, 12.013], [2.105, 6.207, 8.011], [1.052, 1.61, 14.647], [8.967, 1.576, 6.174], [9.891, 0.646, 16.407], [4.511, 8.769, 7.716], [5.263, 8.833, 10.124], [7.072, 8.589, 8.023], [4.584, 9.181, 6.122], [9.237, 9.885, 18.819], [2.186, 0.36, 12.106], [1.116, 0.447, 8.472], [4.799, 0.396, 12.095], [8.209, 4.13, 6.864], [3.106, 8.949, 5.444], [1.211, 6.281, 12.741], [0.488, 3.771, 12.451], [6.671, 1.24, 10.566], [9.074, 0.268, 10.298], [8.014, 2.541, 7.096], [8.266, 6.064, 8.764], [7.413, 5.025, 14.761], [0.682, 6.831, 7.639], [0.907, 7.991, 6.561], [0.003, 9.149, 11.79], [8.92, 9.478, 11.26], [1.533, 2.036, 8.457], [8.716, 0.114, 17.456], [8.243, 2.182, 8.668], [4.82, 7.396, 12.193], [2.145, 10.183, 7.479], [6.48, 2.259, 6.688], [1.526, 9.628, 11.282], [10.131, 0.107, 7.909], [10.202, 5.732, 6.983], [7.589, 9.908, 12.197], [7.892, 6.78, 6.27], [8.597, 5.654, 7.214], [3.987, 2.076, 7.497], [8.492, 9.428, 6.032], [1.594, 5.056, 10.424], [10.104, 0.841, 14.75], [3.808, 6.491, 9.945], [8.629, 2.59, 11.429], [5.31, 1.259, 7.129], [0.48, 10.253, 5.473], [3.47, 1.877, 10.181], [3.064, 2.584, 8.695], [1.234, 10.275, 9.873], [7.654, 4.303, 16.255], [2.675, 5.5, 9.33], [4.156, 7.826, 10.825], [0.601, 5.205, 11.707], [0.481, 3.936, 16.679], [2.6, 9.232, 17.339], [1.901, 9.279, 22.742], [7.095, 0.135, 20.865], [9.514, 5.348, 16.784], [5.48, 5.269, 18.682], [8.899, 9.279, 22.741], [2.842, 9.294, 19.284], [2.002, 6.407, 20.348], [3.651, 8.953, 24.555], [1.181, 8.101, 19.785], [3.911, 1.034, 15.907], [0.092, 0.139, 20.995], [1.896, 1.306, 22.541], [8.952, 4.192, 20.436], [0.107, 5.486, 20.796], [3.716, 5.197, 20.865], [5.4, 4.027, 22.741], [7.288, 5.394, 20.925], [8.901, 4.031, 22.744], [5.511, 6.443, 20.342], [2.363, 8.251, 14.396], [3.65, 1.26, 24.495], [0.149, 6.512, 24.505], [3.652, 10.392, 23.024], [3.566, 3.619, 17.04], [7.15, 6.511, 24.5], [1.901, 4.031, 22.739], [8.754, 4.384, 18.497], [1.938, 3.028, 18.987], [3.593, 10.44, 20.926], [5.208, 1.115, 20.389], [0.153, 3.701, 24.554], [5.379, 2.526, 18.875], [5.4, 7.807, 24.131], [0.149, 10.394, 23.025], [5.427, 0.158, 16.868], [7.149, 3.701, 24.556], [1.727, 0.479, 19.003], [0.149, 8.955, 24.554], [8.898, 1.307, 22.544], [2.395, 5.547, 18.595], [3.779, 3.88, 19.141], [6.362, 1.974, 16.478], [3.602, 6.506, 16.078], [8.876, 1.005, 20.318], [7.114, 3.105, 18.025], [8.899, 7.807, 24.131], [8.901, 6.558, 22.547], [3.651, 6.511, 24.503], [5.399, 2.555, 24.13], [5.398, 1.306, 22.544], [0.15, 1.261, 24.497], [1.652, 1.734, 20.503], [7.148, 8.952, 24.555], [7.437, 9.861, 16.846], [5.398, 6.554, 22.547], [10.244, 2.617, 20.482], [8.9, 2.556, 24.13], [1.899, 7.808, 24.134], [7.588, 2.725, 20.224], [3.793, 7.62, 20.032], [0.15, 5.146, 23.032], [5.401, 9.277, 22.738], [3.651, 5.145, 23.029], [7.151, 1.26, 24.501], [2.175, 5.143, 16.611], [7.151, 5.143, 23.029], [1.899, 6.558, 22.55], [1.9, 2.556, 24.126], [7.151, 10.394, 23.027], [3.65, 3.702, 24.554], [0.105, 7.74, 14.257], [4.819, 10.373, 18.727], [0.622, 6.472, 16.174], [4.748, 2.952, 15.012], [9.084, 7.809, 19.923], [3.295, 8.349, 15.963], [2.584, 4.253, 14.664], [1.676, 3.03, 13.598], [6.476, 7.179, 17.16], [5.123, 8.819, 16.072], [9.936, 9.88, 14.204], [8.361, 1.529, 18.219], [8.534, 6.197, 15.007], [3.547, 6.347, 13.645], [6.68, 7.728, 19.396], [3.666, 2.471, 20.677], [1.815, 1.697, 17.048], [5.851, 5.355, 14.695], [6.719, 1.768, 13.116], [9.104, 1.908, 14.061]]}, "structure_after_r2SCAN": {"cell_angstrom": [10.5, 10.5, 30.0], "elements": "Si O O O O Si Si O O O Si O Si O O Si Si O Si Si O O O O O O O Si O O Si O O O O O O O Si O Si Si O O Si O Si O O O O Si O O O O Si O O O Si O O Si O O Si O O Si Si Si O O O O Hf O O Hf Hf O O O O O Hf O O O O O Hf O O O Hf O O O O O O Hf O O Hf Hf Hf O O O O O Hf O O Hf Hf Hf O O Hf O O Hf O O O O Hf Hf O O Hf O Hf O Hf Hf O Hf Hf O La O O La La Ga O Ga La O O O O La O O La O O O", "tags": "11111010010010001101010101001101001111001001101010010010000111100101101111211121121112111212112221221111212212122111111222222121212211222212222211111111111111111111", "positions_angstrom": [[8.108, 2.694, 13.004], [8.519, 8.121, 10.56], [2.673, 8.511, 11.142], [8.806, 7.125, 17.796], [7.738, 4.166, 13.535], [1.683, 9.349, 6.167], [9.212, 6.806, 9.881], [3.358, 4.165, 8.763], [4.925, 0.256, 5.925], [9.68, 5.812, 11.082], [9.61, 0.079, 6.352], [5.833, 0.377, 8.392], [3.459, 1.357, 11.736], [0.012, 7.313, 9.044], [5.95, 8.423, 5.595], [5.747, 9.278, 8.662], [8.185, 1.68, 10.189], [3.34, 2.575, 12.816], [7.364, 8.308, 6.44], [6.4, 0.612, 12.019], [2.105, 6.207, 8.011], [1.053, 1.759, 14.68], [8.967, 1.576, 6.174], [9.868, 0.866, 16.443], [4.511, 8.769, 7.716], [5.256, 8.844, 10.12], [7.072, 8.589, 8.023], [4.584, 9.181, 6.122], [9.209, 10.12, 18.842], [2.173, 0.406, 12.095], [1.116, 0.447, 8.472], [4.792, 0.432, 12.096], [8.209, 4.13, 6.864], [3.106, 8.949, 5.444], [1.225, 6.371, 12.737], [0.482, 3.859, 12.481], [6.67, 1.27, 10.57], [9.095, 0.337, 10.338], [8.014, 2.541, 7.096], [8.266, 6.064, 8.764], [7.41, 5.174, 14.773], [0.682, 6.831, 7.639], [0.907, 7.991, 6.561], [0.003, 9.198, 11.816], [8.925, 9.525, 11.268], [1.533, 2.036, 8.457], [8.684, 0.374, 17.496], [8.243, 2.182, 8.668], [4.853, 7.379, 12.168], [2.145, 10.183, 7.479], [6.48, 2.259, 6.688], [1.533, 9.652, 11.293], [10.131, 0.107, 7.909], [10.202, 5.732, 6.983], [7.58, 9.938, 12.192], [7.892, 6.78, 6.27], [8.597, 5.654, 7.214], [3.987, 2.076, 7.497], [8.492, 9.428, 6.032], [1.59, 5.082, 10.43], [10.104, 0.994, 14.786], [3.802, 6.506, 9.931], [8.586, 2.681, 11.435], [5.31, 1.259, 7.129], [0.48, 10.253, 5.473], [3.473, 1.896, 10.182], [3.064, 2.584, 8.695], [1.241, 10.245, 9.859], [7.619, 4.522, 16.304], [2.675, 5.5, 9.33], [4.16, 7.83, 10.822], [0.608, 5.283, 11.72], [0.484, 4.084, 16.731], [2.58, 9.388, 17.37], [1.881, 9.473, 22.793], [7.071, 0.323, 20.915], [9.518, 5.495, 16.802], [5.542, 5.344, 18.723], [8.88, 9.473, 22.791], [2.824, 9.447, 19.317], [2.002, 6.568, 20.388], [3.631, 9.147, 24.606], [1.162, 8.246, 19.805], [3.92, 1.172, 15.923], [0.051, 0.316, 21.041], [1.877, 1.501, 22.591], [8.95, 4.389, 20.482], [0.103, 5.68, 20.837], [3.716, 5.352, 20.902], [5.38, 4.222, 22.792], [7.274, 5.595, 20.978], [8.881, 4.225, 22.795], [5.516, 6.578, 20.374], [2.392, 8.39, 14.429], [3.63, 1.454, 24.546], [0.129, 6.706, 24.556], [3.632, 10.586, 23.075], [3.557, 3.75, 17.084], [7.131, 6.705, 24.551], [1.882, 4.225, 22.79], [8.744, 4.59, 18.542], [1.922, 3.16, 19.026], [3.557, 10.588, 20.974], [5.173, 1.256, 20.446], [0.133, 3.895, 24.605], [5.355, 2.657, 18.964], [5.38, 8.001, 24.182], [0.129, 10.588, 23.076], [5.428, 0.332, 16.923], [7.129, 3.895, 24.607], [1.696, 0.616, 19.053], [0.13, 9.149, 24.605], [8.878, 1.501, 22.595], [2.38, 5.677, 18.644], [3.754, 4.003, 19.209], [6.31, 2.207, 16.56], [3.611, 6.659, 16.151], [8.838, 1.219, 20.368], [7.041, 3.363, 18.105], [8.88, 8.001, 24.182], [8.882, 6.752, 22.597], [3.632, 6.705, 24.554], [5.38, 2.75, 24.181], [5.378, 1.5, 22.595], [0.13, 1.455, 24.548], [1.616, 1.878, 20.548], [7.128, 9.146, 24.606], [7.422, 10.114, 16.861], [5.378, 6.748, 22.598], [10.23, 2.807, 20.532], [8.88, 2.75, 24.181], [1.879, 8.002, 24.185], [7.574, 2.945, 20.296], [3.778, 7.767, 20.059], [0.131, 5.34, 23.082], [5.381, 9.472, 22.789], [3.631, 5.339, 23.08], [7.131, 1.454, 24.552], [2.18, 5.276, 16.662], [7.131, 5.337, 23.08], [1.879, 6.752, 22.6], [1.88, 2.75, 24.177], [7.132, 10.588, 23.078], [3.63, 3.896, 24.605], [0.13, 7.862, 14.277], [4.784, 10.536, 18.764], [0.64, 6.603, 16.19], [4.752, 3.104, 15.05], [9.107, 8.022, 19.905], [3.306, 8.506, 16.008], [2.607, 4.376, 14.681], [1.699, 3.146, 13.614], [6.453, 7.285, 17.168], [5.126, 8.983, 16.137], [9.976, 10.02, 14.262], [8.308, 1.771, 18.27], [8.597, 6.289, 14.95], [3.562, 6.49, 13.701], [6.64, 7.861, 19.383], [3.63, 2.62, 20.743], [1.838, 1.815, 17.084], [5.856, 5.555, 14.721], [6.71, 1.802, 13.122], [9.094, 2.03, 14.068]]}, "run_times": ["melt and quench of 2 cells with the learned potential PET-MAD, 64 runs (164 atoms): 2,234 to 7,259 s each on 4 vCPUs (AMD EPYC, Intel Xeon).", "r²SCAN relaxation, 128 runs (164 atoms): 120 to 1,363 s each on 16 vCPUs (AMD EPYC, Intel Xeon).", "HSE06 single point, 4 runs (164 atoms): 431 to 812 s each on 16 vCPUs (AMD EPYC, Intel Xeon)."]}